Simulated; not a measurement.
{"formula": "Ti4Cu2O", "space_group": "Fd-3m", "property": "core-level shift in X-ray photoemission", "of": {"line": "O 1s", "reference": "IrO₂, in space group 136"}, "method": {"name": "r²SCAN without spin–orbit coupling, with a core electron lifted to the Fermi level on one atom in a supercell of 28 atoms, and the valence electrons relaxed (ΔSCF). Our own script subtracts the reference crystal's result", "program": "VASP 6.6.1", "known_error": "Our only tests on magnets were ten lines of Fe, Co, Ni, NiO, Co₃Sn₂S₂, CuBi₂O₄ and VN (to which r²SCAN gives moments), of which divalent Cu's lay 1.5 eV below the measured one, and the others from 0.7 below to 0.4 above, while in ionic oxides without moments most lines were about 1 eV too high."}, "notes": ["The spins were started in the crystal's ferromagnetic order. The reference, IrO₂, is calculated with no moments allowed, so any shift includes what the moments themselves do.", "A positive shift is a higher binding energy than the reference's. The initial-state part is from the level's depth in the ground state, and the screening part is positive where the hole is screened less well than in the reference. Satellites, vibrations and surfaces are left out.", "The level's depth is from the crystal's own cell, and the screening part from two runs of the supercell with the same settings, with the hole and without. There the hole's atom is a species of its own, and the others may have softer PAW files.", "The reference was calculated at its measured structure.", "The remaining notes are on the crystal's structure and ground state.", "r²SCAN can give a metal moments that are too large, or that the real one lacks, and can choose the wrong order."], "caution": "The crystal's structure or ground state is in some doubt; see the notes after the results.", "structure": {"origin_choice": 2, "cell": {"a": 11.39}, "sites": [["Ti", "16c", 0, 0, 0], ["Ti", "48f", 0.4417, 0.125, 0.125], ["Cu", "32e", 0.2089, 0.2089, 0.2089], ["O", "16d", 0.5, 0.5, 0.5]], "relaxed_in": "r²SCAN", "starting_structure": "a measured one from the Crystallography Open Database"}, "values": {"binding_energy_from_the_fermi_level_eV": 531.97, "binding_energy_shift_eV": 1.97, "initial_state_part_eV": 1.39, "screening_part_eV": 0.58, "counted_from": "the Fermi level", "reference_counted_from": "the Fermi level"}, "ground_state": {"method": "r²SCAN", "program": "our DFT code", "energy_above_hull_meV_per_atom": 0, "magnetic_order": "ferromagnetic", "kind_of_order_is_decided_in_this_method": false}, "notes_on_the_results": {"notes": ["The remaining notes are on the crystal's structure and ground state.", "The magnetic order is undecided, since the lowest states are too close to rank with confidence."]}, "run_times": {"this_property": ["VASP, r²SCAN ground state with its core levels, 2 runs: 61 s (6 atoms, 1,408 k-points) and 15 min (28 atoms, 6×6×6 k-mesh, spin-polarised) on 16 vCPUs (AMD EPYC).", "VASP, r²SCAN ΔSCF core-level binding energy from a ground state and a core-hole run, 2 runs: 8.0 min (28 atoms, 4×4×4 k-mesh, spin-polarised) and 15 min (48 atoms, 75 k-points) on 16 vCPUs (Intel Xeon).", "Together these used 10 vCPU-hours.", "Its runs, timed or not, include those on its reference."]}}